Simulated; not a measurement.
{"formula": "Bi2TeSe2", "space_group": "R-3m", "property": "infrared spectrum", "method": {"name": "r²SCAN+rVV10, from the harmonic vibrations at Γ and the Born charges, with the response to a field in r²SCAN", "program": "dft", "known_error": "In our tests of r²SCAN on 200 measured infrared and Raman lines of 41 crystals, half of the frequencies were within 1.6% and nine in ten within 7%, soft ones worst, but no intensity was compared with a measurement."}, "notes": ["By symmetry, the optical modes are 2A1g + 2Eg, seen in Raman spectra alone; and 2A2u + 2Eu, seen in infrared spectra alone.", "The lines are at their harmonic, transverse frequencies. Stability away from Γ wasn't calculated. Intensities are areas, averaged over directions and for a mole of the formula as it's written. A relative one has the largest as 100, and is null where symmetry forbids the line. Brackets give the direction of the field that is absorbed. Only the main shares of the kinetic energy are given. A line with no motion named may still stretch bonds.", "The remaining notes are on the crystal's structure and ground state.", "The ground state's two gaps alone don't show whether spin–orbit coupling has inverted the bands.", "Without spin–orbit coupling, the gap in r²SCAN+rVV10 of a compound of Pb, Bi or Po can be far wider than the real one, as it is in PbTe and Bi₂Te₃.", "With spin–orbit coupling a gap in r²SCAN+rVV10 is usually too narrow, unless the bands are inverted, so it needn't be nearer the real one than the gap without."], "caution": "Some of these results are doubtful; see the notes after them.", "structure": {"cell": {"a": 4.235, "c": 29.878}, "sites": [["Bi", "6c", 0, 0, 0.4043], ["Te", "3a", 0, 0, 0], ["Se", "6c", 0, 0, 0.2122]], "relaxed_in": "r²SCAN+rVV10", "starting_structure": "a calculated one from the Materials Project"}, "values": {"infrared_active_lines": 4, "strongest_line_cm-1": 65, "its_intensity_km_per_mol": 1927, "total_intensity_km_per_mol": 2644, "highest_polar_longitudinal_frequency_cm-1": 166, "lines": [{"frequency_cm-1": 42, "symmetry": "Eg", "relative_intensity": null, "raman_active": true, "kinetic_energy": "Bi 84%, Se 16%"}, {"frequency_cm-1": 65, "symmetry": "Eu (⊥ c)", "relative_intensity": 100, "raman_active": false, "kinetic_energy": "Te 50%, Bi 37%"}, {"frequency_cm-1": 71, "symmetry": "A1g", "relative_intensity": null, "raman_active": true, "kinetic_energy": "Bi 69%, Se 31%"}, {"frequency_cm-1": 118, "symmetry": "Eu (⊥ c)", "relative_intensity": 28, "raman_active": false, "kinetic_energy": "Se 65%, Te 31%", "motion": "stretches Bi–Se"}, {"frequency_cm-1": 121, "symmetry": "A2u (∥ c)", "relative_intensity": 5, "raman_active": false, "kinetic_energy": "Te 82%"}, {"frequency_cm-1": 135, "symmetry": "Eg", "relative_intensity": null, "raman_active": true, "kinetic_energy": "Se 84%, Bi 16%", "motion": "stretches Bi–Se"}, {"frequency_cm-1": 159, "symmetry": "A2u (∥ c)", "relative_intensity": 4, "raman_active": false, "kinetic_energy": "Se 71%, Bi 29%", "motion": "stretches Bi–Se"}, {"frequency_cm-1": 171, "symmetry": "A1g", "relative_intensity": null, "raman_active": true, "kinetic_energy": "Se 69%, Bi 31%", "motion": "stretches Bi–Se"}]}, "ground_state": {"method": "r²SCAN+rVV10", "program": "dft", "energy_above_hull_meV_per_atom": 41, "magnetic_order": "none"}, "notes_on_the_results": {"notes": ["The Born charges, as means over directions and each element's atoms, are 5.70 for Bi, −4.26 for Te and −3.57 for Se.", "Spin–orbit coupling more than halves the gap in r²SCAN+rVV10, so these values, which leave it out, may be far off.", "The remaining notes are on the crystal's structure and ground state.", "Another structure of this formula, one from the Materials Project in space group R3m, lies 40 meV per atom below the crystal."]}, "run_times": {"this_property": ["r²SCAN+rVV10 finite-difference Γ-point phonons with their ground state (5 atoms, 200 k-points): 8 s on one H100 GPU.", "r²SCAN DFPT permittivity and Born charges with their ground state (5 atoms, 200 k-points, 2,304-point k-mesh for the field's response in a reduced basis): 3.1 min on one H100 GPU.", "Together these used 3.2 min of an H100."]}}